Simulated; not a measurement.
{"formula": "Ce2Ru2Sn", "space_group": "Cmmm", "property": "optical response and colour of a metal", "method": {"name": "r²SCAN", "program": "dft", "known_error": "In our tests on 21 metals, its reflectance near 633 nm missed the measured one by 4 percentage points in the median, but by 19 to 28 in copper, TiN and AuAl₂, and in an earlier test by 38 in VN."}, "notes": ["The spectrum is that of independent particles, without local fields or spin–orbit coupling. The free electrons' damping isn't calculated, but taken as 0.1 eV. The transitions between bands are smeared by 0.1 eV, and their lifetimes, which would smooth peaks and dips, are left out.", "A reflectance is a flat surface's at normal incidence, and the colour is that of its mirror reflection in daylight. They and ε are means over polarisations. The film is free-standing and has that mean ε, and the sunlight is AM1.5G. The sphere is far smaller than the wavelength, and a value for a range is a mean over photon energy.", "Correlation, which makes the electrons of a narrow f band heavier, is left out, so the real plasma energies are probably lower. r²SCAN misplaces the f levels of Ce, so the transitions from or to them are unreliable.", "The lowest plasmon is taken as the first energy at which ε₁ rises through zero with an ε₂ under 2, or under 5 if that zero is sharp. The strongest peak of energy loss can lie far higher. Over 8 eV ε₁ often grazes zero, so the plasmon can be many eV wide, and another zero could have counted. Its energy hasn't been tested against measurement.", "The remaining notes are on the crystal's structure and ground state.", "r²SCAN leaves the 4f electron of trivalent Ce at the Fermi level, which can make an insulator a metal. A partly filled 4f shell has several states in r²SCAN, and a calculation can end in one that is up to 0.1 eV per atom above the lowest."], "values": {"unscreened_plasma_energy_of_free_electrons_eV": 2.95, "least_unscreened_plasma_energy_over_polarisations_eV": 1.99, "polarisation_of_plasmon_and_onset": "along c", "lowest_plasmon_eV": 13.87, "interband_onset_eV": null, "reflectance_percent": {"450 nm": 56, "550 nm": 57, "633 nm": 60, "650 nm": 60}, "permittivity_at_633_nm": {"ε1": 1.4, "ε2": 33}, "interband_ε2": {"0.5 eV": 56, "0.75 eV": 34, "1 eV": 34, "1.25 eV": 34, "1.5 eV": 37, "2 eV": 32, "3 eV": 22, "5 eV": 11}, "colour_CIELAB": {"L*": 80, "a*": 3, "b*": 2, "C*": 3}, "sunlight_absorbed_by_an_opaque_piece_percent": 41, "daylight_through_a_10_nm_film_percent": 16, "width_of_hyperbolic_range_eV": 0.0, "absorption_of_a_small_sphere_in_water_um2_per_um3": {"400 to 700 nm": 10, "700 to 1350 nm": 3.4}, "mean_interband_ε2_from_800_to_2500_nm": 36}, "structure": {"cell": {"a": 3.808, "b": 15.45, "c": 3.742}, "sites": [["Ce", "4i", 0, 0.1457, 0], ["Ru", "4j", 0, 0.3244, 0.5], ["Sn", "2c", 0.5, 0, 0.5]], "relaxed_in": "r²SCAN", "starting_structure": "a calculated one from the Alexandria database"}, "ground_state": {"method": "r²SCAN", "program": "dft", "energy_above_hull_meV_per_atom": 64, "magnetic_order": "none"}, "notes_on_the_results": {"notes": ["The free electrons' plasma energy is 2.95 eV (3.2 along a, 2.0 along b and 3.4 along c). The plasmon is given for light polarised along c, where the crystal conducts best. That polarisation's ε₁ first rises through zero at 0.79 eV, but with an ε₂ of 32 that is too damped to count as a plasmon. The lowest zero that is sharp, or has little loss, is the plasmon at 13.87 eV.", "For light polarised along c, the ε₂ of the transitions between bands is already over 1 at 0.3 eV, the lowest energy that is looked at, so no onset is given. A clear window, in which it stays under 1 just above the plasmon, is looked for only where the plasmon lies under 5 eV.", "At 633 nm, by axis, ε is 4.0 + 36i along a, 3.1 + 21i along b and −2.8 + 44i along c. Depending on the polarisation, it reflects 61% along a, 52% along b and 66% along c, a contrast of 14 points.", "The absorption of a small sphere of it in water has no strong, clear peak between 0.5 and 5 eV, but rises to 46 μm² per μm³ by 5 eV. The sphere's plasmon needs ε₁ near −3.5 and a small ε₂.", "From 2.58 eV to 4.06 eV, ε₁ is negative for one polarisation and positive for another, and that is the widest of several such stretches. But to count as hyperbolic it has to be larger in size than ε₂ in both, and no such range is 0.05 eV wide. Within that stretch it comes nearest at 3.64 eV, where ε is −6.6 + 19i along a, 1.8 + 13i along b and −8.4 + 18i along c."]}, "run_times": {"this_property": ["r²SCAN single point with independent-particle optics (5 atoms, 512 k-points, 256-point k-mesh for the optics, 102 bands, k·p interpolation between the k-points): 94 s on 4 vCPUs (Intel Xeon)."]}}